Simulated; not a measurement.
{"material": "amorphous SiO₂/largely crystalline HfO₂ with an oxide layer of 75% Ho and 25% Nb", "family": "dipole layers between amorphous silica and largely crystalline hafnia", "design": {"dopant": "Nb", "codopant": "Ho", "share": 75}, "added_cations_1e14_per_cm2": {"Ho": 5.44, "Nb": 1.81}, "method": "Learned potentials made this structure. NEP89 quenched the two films, and PET-MAD relaxed them, and then, with every mass set to 25 u, melted the middle of the stack at 5000 K, held it at 3200 K for 4.5 ps, cooled it to 1400 K in 9 ps and then to 100 K, and relaxed it. r²SCAN in our DFT code at 500 eV (PAW, Γ point, dipole correction) then relaxed it for up to 12 steps, towards 0.12 eV/Å. Atoms tagged 0 stayed where the potentials put them, and those tagged 2 moved as one body. The undoped stacks' and crystalline oxides' values were calculated beforehand in our DFT code, with the same PAW files. A threshold shift is the vacuum step of a blank, which is the same stack with a layer of HfO₂, less this stack's. The learned potential is poor for open 4f shells, so it melted Y in place of Ho, and only the DFT relaxation tells the two apart. There Ho is trivalent, with its 4f electrons held in the core, so their levels are left out of the gap.", "check_against_measurements": "This method missed its check: for six elements, differences between mean shifts were 0.32 V off, where 0.25 was allowed and predicting no change gives 0.44. That supports a large change's direction, and not its size. The other quantities are unchecked. No measured shift was compared for Ho. No measured shift was compared for Nb.", "limits": "There is no silicon channel, gate metal or fixed charge, and the layer was put at the interface by hand. The potentials have no explicit long-range electrostatics. PET-MAD's energies favour large dipoles more than r²SCAN's do, so it probably exaggerates differences between layers. The slab's free faces can set its gap. The melt's height is fixed by an assumed volume for each oxide, which the added thickness mostly repeats.", "note": "This is one small glass. Its step scatters from glass to glass by 0.6 to 1.2 V, depending on the layer, so only the mean of many is a prediction. A state's shares are as our DFT code divides it among the atoms, and another division would give other shares.", "caution": "Some of these results are doubtful; see the notes after them.", "zero_of_the_shifts": "The blank only adds HfO₂ to HfO₂, which should shift nothing, yet its vacuum step lies 0.26 ± 0.05 V from that of the stack with no layer, for an unknown cause. So the zero of these shifts is unsure by about that much, and those from the blank were mostly more negative than the measured ones.", "threshold_shift_of_all_cells_V": {"mean": -0.393, "standard_error": 0.077, "cells": 127, "mean_from_the_stack_with_no_layer": -0.137}, "r2SCAN": {"vacuum_step_hafnia_less_silica_eV": 0.202, "slab_gap_eV": 2.897, "highest_filled_state_shares": {"O": 0.96, "Si": 0.0, "Hf": 0.04, "Ho": 0.0, "Nb": 0.0}, "lowest_empty_state_shares": {"O": 0.33, "Si": 0.0, "Hf": 0.05, "Ho": 0.05, "Nb": 0.56}, "threshold_shift_V": -2.201, "largest_force_left_eV_per_angstrom": 0.067, "dopants": {"Ho": {"effective_coordination_number": 5.06, "oxygen_bond_angstrom": 2.234, "share_of_its_oxygens_on_Si": 0.5, "share_of_its_oxygens_on_Hf": 0.45}, "Nb": {"effective_coordination_number": 4.23, "oxygen_bond_angstrom": 1.911, "share_of_its_oxygens_on_Si": 0.0, "share_of_its_oxygens_on_Hf": 0.78}}, "Si_O_Si_bridges": 41, "oxygens_on_one_Si": 14, "O_O_bonds": 0}, "HSE06_on_that_structure": {"vacuum_step_hafnia_less_silica_eV": 0.156, "slab_gap_eV": 3.996}, "structure_from_the_learned_potentials": {"cell_angstrom": [10.5, 10.5, 29.0], "elements": "O O O O Si O O Si O O O Si O O Si O O Si O O O O O O O O O O Si O Si O Si O O Si O Si O O O O Si O Si O O Si O O Si Si Si O O Si O O O O O Si Si O Si Si O Si Si Si O O O O O O O O O O O Hf Hf O Hf Hf O O O O O O O O O O O O O Hf O Hf O Hf O O O Hf O O O O Hf O O O O O Hf O Hf O Hf Hf Hf Hf Hf Hf Hf Hf O O O Hf Hf O O Hf O O O Hf O Hf O Ho Nb Ho O Ho O O O O O O O Ho O O Ho O Ho O O Nb", "tags": "1011110101001111001100110100100110001000100101010101011100000001010010011121111122212121112221212222221212111222111122121121111121221222222211121111111111111111111111", "positions_angstrom": [[1.117, 1.859, 9.832], [8.316, 8.392, 5.3], [4.98, 3.84, 11.542], [2.541, 2.017, 12.266], [1.589, 2.681, 11.172], [8.056, 7.252, 11.796], [6.318, 6.711, 5.121], [4.083, 3.617, 10.197], [1.421, 1.264, 5.375], [6.518, 0.665, 10.11], [6.534, 1.057, 5.8], [5.37, 5.598, 5.813], [4.207, 9.92, 10.111], [4.498, 4.959, 9.304], [1.193, 9.135, 11.045], [0.184, 3.235, 11.847], [9.181, 1.003, 5.442], [1.27, 0.757, 8.672], [5.886, 1.264, 12.598], [8.38, 1.896, 11.499], [0.269, 9.429, 5.576], [5.67, 9.144, 5.608], [0.023, 7.991, 10.94], [3.532, 7.432, 9.097], [2.613, 5.385, 7.416], [0.294, 6.868, 14.127], [7.86, 4.992, 7.978], [8.038, 2.604, 7.158], [8.516, 4.452, 16.555], [3.978, 0.631, 5.576], [2.709, 4.539, 6.032], [9.078, 6.256, 9.766], [3.979, 8.332, 10.412], [3.137, 3.019, 6.329], [5.168, 0.045, 7.874], [8.206, 8.943, 8.2], [1.241, 9.885, 9.6], [0.126, 0.5, 5.959], [1.202, 4.577, 5.44], [2.591, 0.856, 7.745], [2.505, 3.858, 10.468], [9.595, 8.329, 7.622], [6.825, 8.054, 5.883], [5.257, 7.68, 11.163], [2.78, 1.459, 6.244], [4.415, 2.138, 9.535], [8.992, 4.563, 5.638], [9.02, 7.637, 10.566], [10.44, 6.802, 5.648], [8.273, 4.474, 11.965], [10.389, 5.257, 6.12], [10.078, 1.852, 15.954], [3.793, 6.082, 8.257], [0.906, 9.797, 12.49], [9.306, 3.624, 9.703], [7.1, 0.888, 11.631], [3.939, 5.173, 5.144], [8.042, 10.459, 7.635], [7.034, 8.044, 7.512], [0.086, 0.824, 7.571], [4.993, 6.322, 7.214], [9.786, 8.22, 6.006], [7.77, 4.099, 6.628], [8.255, 8.827, 9.782], [9.235, 4.966, 8.847], [5.061, 0.613, 9.398], [6.305, 4.276, 5.97], [5.329, 0.082, 6.25], [9.146, 3.29, 11.288], [7.97, 1.132, 6.523], [10.423, 5.112, 7.755], [2.619, 8.371, 11.347], [9.636, 6.98, 20.153], [4.713, 5.312, 17.722], [5.621, 7.162, 23.824], [6.324, 6.157, 13.4], [1.343, 1.95, 19.067], [6.831, 10.301, 16.502], [4.322, 0.344, 20.144], [0.382, 9.202, 15.393], [8.383, 1.91, 22.062], [1.663, 8.907, 23.451], [4.25, 0.159, 22.351], [6.833, 3.97, 19.901], [9.497, 3.661, 22.351], [4.773, 10.154, 16.292], [5.662, 5.405, 21.868], [4.442, 7.234, 20.249], [4.838, 8.905, 17.814], [1.132, 1.58, 15.655], [8.063, 7.157, 23.877], [2.811, 0.158, 23.875], [3.134, 5.409, 22.063], [1.303, 9.242, 18.338], [0.37, 7.16, 23.823], [5.076, 8.214, 14.708], [5.621, 3.658, 23.826], [0.413, 8.907, 21.866], [2.811, 3.658, 23.879], [1.663, 5.408, 23.451], [8.062, 0.158, 23.875], [6.915, 8.907, 23.452], [5.352, 2.13, 18.223], [1.663, 1.906, 23.451], [4.222, 3.54, 20.173], [0.411, 5.409, 21.864], [8.443, 8.217, 14.372], [0.645, 7.521, 18.902], [4.596, 4.325, 14.804], [3.134, 1.91, 22.062], [8.385, 8.908, 22.062], [8.383, 5.409, 22.061], [8.152, 10.28, 17.897], [9.561, 3.59, 20.244], [9.722, 3.406, 16.215], [3.052, 3.471, 17.438], [8.062, 3.66, 23.878], [5.661, 1.9, 21.869], [9.765, 7.563, 15.948], [0.411, 1.899, 21.867], [8.388, 5.408, 19.777], [6.884, 10.251, 19.481], [6.914, 1.906, 23.453], [5.113, 3.346, 16.573], [2.669, 5.487, 17.385], [5.246, 5.451, 19.686], [3.329, 2.036, 18.993], [6.446, 1.992, 19.844], [4.248, 3.66, 22.355], [5.238, 9.059, 19.691], [2.811, 7.158, 23.876], [5.662, 8.906, 21.868], [4.811, 1.678, 15.453], [9.5, 0.159, 22.35], [6.914, 5.408, 23.453], [3.134, 8.908, 22.061], [0.371, 3.66, 23.82], [4.249, 7.16, 22.352], [5.621, 0.159, 23.824], [0.37, 0.159, 23.823], [3.453, 6.454, 13.115], [1.592, 10.408, 16.732], [2.204, 6.281, 19.082], [9.5, 7.159, 22.349], [9.664, 0.226, 20.185], [9.567, 10.086, 13.693], [4.569, 6.28, 14.471], [8.941, 6.013, 13.445], [3.107, 6.573, 15.739], [2.045, 8.141, 14.048], [7.041, 3.821, 16.435], [3.332, 0.629, 17.502], [2.96, 9.658, 15.414], [9.959, 0.91, 17.38], [9.106, 1.253, 14.843], [8.919, 5.066, 17.968], [6.854, 6.583, 19.444], [4.335, 2.465, 13.392], [8.666, 5.741, 15.553], [8.165, 1.836, 18.769], [6.27, 5.626, 11.316], [0.671, 6.604, 17.082], [6.59, 8.454, 13.161], [9.124, 8.516, 17.604], [7.806, 10.069, 12.284], [10.032, 1.87, 19.531]]}, "structure_after_r2SCAN": {"cell_angstrom": [10.5, 10.5, 29.0], "elements": "O O O O Si O O Si O O O Si O O Si O O Si O O O O O O O O O O Si O Si O Si O O Si O Si O O O O Si O Si O O Si O O Si Si Si O O Si O O O O O Si Si O Si Si O Si Si Si O O O O O O O O O O O Hf Hf O Hf Hf O O O O O O O O O O O O O Hf O Hf O Hf O O O Hf O O O O Hf O O O O O Hf O Hf O Hf Hf Hf Hf Hf Hf Hf Hf O O O Hf Hf O O Hf O O O Hf O Hf O Ho Nb Ho O Ho O O O O O O O Ho O O Ho O Ho O O Nb", "tags": "1011110101001111001100110100100110001000100101010101011100000001010010011121111122212121112221212222221212111222111122121121111121221222222211121111111111111111111111", "positions_angstrom": [[1.092, 1.872, 9.807], [8.316, 8.392, 5.3], [4.891, 3.844, 11.543], [2.492, 2.036, 12.218], [1.528, 2.707, 11.148], [7.929, 7.203, 11.742], [6.318, 6.711, 5.121], [4.019, 3.62, 10.191], [1.421, 1.264, 5.375], [6.475, 0.672, 10.086], [6.534, 1.057, 5.8], [5.37, 5.598, 5.813], [4.141, 9.936, 10.094], [4.471, 4.966, 9.314], [1.131, 9.156, 11.05], [0.116, 3.244, 11.819], [9.181, 1.003, 5.442], [1.27, 0.757, 8.672], [5.823, 1.285, 12.551], [8.347, 1.865, 11.47], [0.269, 9.429, 5.576], [5.67, 9.144, 5.608], [-0.078, 8.053, 11.009], [3.512, 7.45, 9.053], [2.613, 5.385, 7.416], [0.117, 6.783, 14.072], [7.86, 4.992, 7.978], [8.038, 2.604, 7.158], [8.263, 4.399, 16.462], [3.978, 0.631, 5.576], [2.709, 4.539, 6.032], [9.154, 6.259, 9.761], [3.912, 8.343, 10.389], [3.137, 3.019, 6.329], [5.168, 0.045, 7.874], [8.206, 8.943, 8.2], [1.192, 9.888, 9.59], [0.126, 0.5, 5.959], [1.202, 4.577, 5.44], [2.591, 0.856, 7.745], [2.437, 3.886, 10.43], [9.595, 8.329, 7.622], [6.825, 8.054, 5.883], [5.182, 7.688, 11.144], [2.78, 1.459, 6.244], [4.364, 2.148, 9.515], [8.992, 4.563, 5.638], [8.952, 7.62, 10.578], [10.44, 6.802, 5.648], [8.156, 4.45, 11.903], [10.389, 5.257, 6.12], [9.787, 1.761, 15.855], [3.793, 6.082, 8.257], [0.876, 9.836, 12.485], [9.276, 3.611, 9.678], [7.047, 0.878, 11.616], [3.939, 5.173, 5.144], [8.042, 10.459, 7.635], [7.034, 8.044, 7.512], [0.086, 0.824, 7.571], [4.993, 6.322, 7.214], [9.786, 8.22, 6.006], [7.77, 4.099, 6.628], [8.219, 8.812, 9.773], [9.235, 4.966, 8.847], [5.016, 0.621, 9.393], [6.305, 4.276, 5.97], [5.329, 0.082, 6.25], [9.075, 3.279, 11.26], [7.97, 1.132, 6.523], [10.423, 5.112, 7.755], [2.538, 8.346, 11.288], [9.337, 6.933, 20.03], [4.437, 5.279, 17.599], [5.275, 7.109, 23.695], [6.207, 6.184, 13.4], [1.072, 1.89, 18.926], [6.642, 10.266, 16.503], [3.956, 0.271, 20.022], [0.191, 9.116, 15.321], [8.037, 1.857, 21.933], [1.317, 8.854, 23.322], [3.904, 0.106, 22.222], [6.557, 3.928, 19.817], [9.151, 3.608, 22.222], [4.596, 10.084, 16.196], [5.316, 5.352, 21.739], [4.143, 7.182, 20.117], [4.581, 8.847, 17.71], [0.846, 1.498, 15.548], [7.717, 7.104, 23.748], [2.465, 0.105, 23.746], [2.788, 5.356, 21.934], [1.094, 9.182, 18.23], [0.024, 7.107, 23.694], [5.035, 8.25, 14.763], [5.275, 3.605, 23.697], [0.067, 8.854, 21.736], [2.465, 3.605, 23.749], [1.317, 5.355, 23.321], [7.716, 0.105, 23.746], [6.569, 8.854, 23.323], [5.094, 2.096, 18.149], [1.318, 1.853, 23.322], [3.918, 3.5, 20.051], [0.066, 5.356, 21.735], [8.302, 8.176, 14.282], [0.374, 7.493, 18.82], [4.436, 4.341, 14.721], [2.788, 1.856, 21.933], [8.039, 8.854, 21.932], [8.037, 5.356, 21.932], [7.934, 10.231, 17.914], [9.283, 3.541, 20.13], [9.416, 3.325, 16.049], [2.792, 3.428, 17.325], [7.716, 3.607, 23.749], [5.315, 1.847, 21.74], [9.528, 7.525, 15.908], [0.065, 1.846, 21.738], [8.106, 5.36, 19.653], [6.574, 10.229, 19.431], [6.568, 1.853, 23.324], [4.847, 3.307, 16.518], [2.376, 5.439, 17.297], [4.96, 5.408, 19.577], [3.062, 1.963, 18.912], [6.197, 1.958, 19.766], [3.902, 3.606, 22.226], [4.929, 9.02, 19.592], [2.465, 7.105, 23.747], [5.316, 8.853, 21.739], [4.622, 1.651, 15.362], [9.154, 0.106, 22.22], [6.568, 5.355, 23.324], [2.788, 8.855, 21.932], [0.025, 3.607, 23.691], [3.903, 7.107, 22.223], [5.275, 0.106, 23.695], [0.024, 0.106, 23.694], [3.419, 6.565, 13.127], [1.395, 10.366, 16.634], [1.91, 6.203, 18.997], [9.154, 7.106, 22.22], [9.355, 0.144, 20.047], [9.478, 10.013, 13.625], [4.445, 6.32, 14.538], [8.784, 5.975, 13.414], [2.902, 6.604, 15.68], [1.851, 8.05, 14.039], [6.774, 3.807, 16.385], [3.121, 0.596, 17.379], [2.762, 9.584, 15.33], [9.674, 0.861, 17.29], [8.848, 1.133, 14.727], [8.715, 4.988, 17.871], [6.571, 6.519, 19.288], [4.269, 2.47, 13.352], [8.413, 5.711, 15.486], [7.911, 1.798, 18.694], [6.138, 5.633, 11.363], [0.442, 6.558, 16.986], [6.475, 8.438, 13.141], [8.929, 8.456, 17.57], [7.707, 10.031, 12.244], [9.786, 1.82, 19.471]]}, "notes_on_the_results": {"known_limit": "Where our DFT code holds a lanthanide's 4f shell in the core, it uses pslibrary's PAW files with an added f projector. That projector was set by agreement with VASP, so a repeat in VASP isn't wholly independent. "}, "run_times": ["melt and quench of 2 cells with the learned potential PET-MAD, 64 runs (166 atoms): 2,017 to 4,886 s each on 4 vCPUs (AMD EPYC, Intel Xeon).", "r²SCAN relaxation in our DFT code, 128 runs (166 atoms): 128 to 1,450 s each on 16 vCPUs (AMD EPYC, Intel Xeon).", "HSE06 single point in our DFT code, 4 runs (166 atoms): 413 to 630 s each on 16 vCPUs (AMD EPYC)."]}